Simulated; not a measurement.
{"case": "H as an interstitial at the interface of NiSi₂(111) on Si(111), type A", "method": "The results below are calculated by density functional theory, and not measured. Each follows the name of its functional. The learned potential PET-MAD relaxed 162 starting structures. From its lowest, the roomiest holes and displacements of the best, r²SCAN in our DFT code (PAW, 500 eV, Gaussian smearing of 0.1 eV) relaxed 36 to 0.02 eV/Å on a shifted 3×3 k-mesh, and gave the listed sites' values on 6×6. The slab has a dipole correction. Its two ends are held, at the distance that PET-MAD's relaxation or else the clean cell gave, unless r²SCAN's stress across it was over 0.3 GPa and so reset that. HSE06, also in our DFT code, ran on the whole cell at r²SCAN's structures. Its value is its difference from r²SCAN on 4×4, added to r²SCAN's. Taking that on 3×3 instead moves the energies and shifts that are given by up to 0.01 eV. Band edges are the bulk crystal's in the same functional, placed in the cell by the potential at its atoms. For the lower density, only each region's lowest site, and any undistorted rival of a distorted one, were relaxed again by r²SCAN in a wider cell, with spin where they had it and values on 3×3. The meshes leave a change of under about 0.03 eV between the densities unresolved. A site has spin only where a moment is given. Nothing has spin–orbit coupling.", "check_against_measurements": "This method failed its check against measurements: r²SCAN missed 14 segregation and partition energies at silicides and germanides by 0.46 eV (root mean square), against 0.28 eV for guessing zero, though nearly all of those rest on one study each and about half weren't at equilibrium. Its shifts at the lowest site missed 22 measured changes in the effective barrier, mostly at unknown densities of dopant, by 0.26 eV, against 0.29 eV for guessing no change, and had the right sign for only 11 of the 15 that were 0.1 eV or more. No measurement tested the segregation energy from the semiconductor's interior, which site is lowest, the barriers themselves, or any value in HSE06 or at the lower density.", "numerical_checks": "In 24 cases at contacts, r²SCAN single points in VASP came within 0.08 eV of our DFT code's for one segregation energy each and any shift, and a finer k-mesh moved those by up to 0.04 eV. A longer search found no lower site for that energy but for a form of Se in Si that only a dense sheet can take. A slab thinner by a fifth moved four dopants' energies at one contact by up to 0.07 eV from the semiconductor's interior and 0.13 eV from the metal's.", "limits": "This is one ordered interface at 0 K, with one dopant atom in each cell. It has no steps, dislocations, vacancies, clusters or second phases, which can dominate a real sample, and nothing tests whether so much of the dopant would dissolve.", "interface": "Calculated figures here are r²SCAN's, unless another method is named. NiSi₂ (fluorite type, space group Fm-3m, with a = 5.39 Å before straining) is laid with its (111) face on Si(111), and its [1 0 −1] direction along the semiconductor's [1 0 −1]. The semiconductor has r²SCAN's own lattice, and the contact is strained to fit it, by +1.1% both along that direction and across it. That leaves it under a mean tension of 2.3 GPa, which a relaxed film lacks. That stress lowers a dopant's energy inside the contact by about 0.07 eV for each 5 Å³ that it adds, and does the opposite for one that shrinks the crystal. The Si ends in a plane of 4 Si. The next plane has 4 Si, and the one over it 4 Ni. The bonds from the semiconductor to the contact, up to 1.2 times the sum of the covalent radii, are 4 Si–Si of 2.34 Å. In type A the two crystals have the same orientation. Each Ni atom at the interface has seven Si neighbours. The slab has 29 Å of the semiconductor under 14 Å of the contact. The contact's far face is held on the strained crystal's sites, and is bare. Hydrogen closes every bond of the semiconductor's far face. The learned potential PET-MAD searched over where each crystal ends and how the two lie, with single atoms of Ni and Si added or removed, and r²SCAN relaxed 3 of its lowest structures. The lowest of those was taken. Short anneals with that potential then found no lower arrangement of the same atoms. The search may have missed a lower structure, and kept only abrupt ones, so any mixing or further reaction of the two crystals is left out. The structure wasn't compared with a measured one.", "definitions": "The segregation energy is that of the cell with H on the lowest site found at the interface, less that with it on the lowest found in one side's interior, both as an interstitial. It is negative where the dopant prefers the interface, which reaches from about 3.1 Å under the boundary to 3.4 Å over it. The boundary is the height at which Si, below, meets NiSi₂. The energies in sites count from that lowest site at the interface. Every cell is neutral and has one dopant, so in an interior too the dopants form a sheet. Its carriers can pass to the other side, 1 to 2 nm away, so that reference isn't a bulk crystal's at a set Fermi level. The shift is the doped cell's barrier for electrons less the clean cell's, from the electrostatic potential at the deep atoms of each side, so that it includes any band bending in the first 1 to 2 nm. The barrier for holes changes by as much the other way. A barrier lies between the Fermi level and a band edge of bulk Si, and is negative where the Fermi level is in that band. H was also tried in place of Ni or Si, with DFT only where the potential put that near the lowest. Sites that replace different atoms are compared at the chemical potentials that the crystals Si and NiSi₂ set.", "warnings": ["Some of these results are doubtful; see the notes after them."], "dopant_density_in_1e14_per_cm2": 1.95, "segregation_energy_eV": {"from the interior of Si": {"r2SCAN": -1.35, "HSE06": -1.48}, "from the interior of NiSi₂": {"r2SCAN": -1.45, "HSE06": -1.51}}, "electron_barrier_shift_eV": {"r2SCAN": -0.09, "HSE06": -0.11}, "lowest_site_at_the_interface": {"relaxed_in": "r2SCAN", "place": "the interface", "sort": "as an interstitial", "height_over_the_boundary_A": 0.5, "neighbours": "1 Ni at 1.51 Å"}, "partition_energy_eV": {"inside NiSi₂ less inside Si": {"r2SCAN": 0.11, "HSE06": 0.04}}, "barriers_eV": {"r2SCAN": {"clean": {"for electrons": 0.53, "for holes": 0.25}, "doped": {"for electrons": 0.44, "for holes": 0.34}}, "HSE06": {"clean": {"for electrons": 0.71, "for holes": 0.44}, "doped": {"for electrons": 0.6, "for holes": 0.55}}}, "at_a_lower_density_in_r2SCAN": {"dopant_density_in_1e14_per_cm2": 0.49, "segregation_energy_eV": {"from the interior of Si": -1.34, "from the interior of NiSi₂": -1.47}, "electron_barrier_shift_eV": -0.02, "neighbours_at_the_interface": "1 Ni at 1.51 Å"}, "over_all_sorts_of_site_in_r2SCAN": {"lowest_sort": {"at the interface": "as an interstitial", "inside Si": "as an interstitial", "inside NiSi₂": "in place of Si"}, "segregation_energy_eV": {"from the interior of Si": -1.35, "from the interior of NiSi₂": -0.62}, "electron_barrier_shift_eV": -0.09}, "sites": [{"relaxed_in": "r2SCAN", "place": "the interior of Si", "sort": "as an interstitial", "height_over_the_boundary_A": -15.7, "neighbours": "2 Si at 1.62 to 1.63 Å", "counts_as_the_interface": false, "energy_eV": {"r2SCAN": 1.35, "HSE06": 1.48}, "raises_the_upper_ends_levels_against_the_lowers_by_eV": {"r2SCAN": 0.51}}, {"relaxed_in": "r2SCAN", "place": "the interior of Si", "sort": "as an interstitial", "height_over_the_boundary_A": -14.2, "neighbours": "2 Si at 1.59 Å", "counts_as_the_interface": false, "energy_eV": {"r2SCAN": 1.42}, "raises_the_upper_ends_levels_against_the_lowers_by_eV": {"r2SCAN": 0.57}}, {"relaxed_in": "r2SCAN", "place": "the interface", "sort": "as an interstitial", "height_over_the_boundary_A": -3.2, "neighbours": "2 Si at 1.58 to 1.63 Å", "counts_as_the_interface": true, "energy_eV": {"r2SCAN": 1.14}, "electron_barrier_shift_eV": {"r2SCAN": -0.5}}, {"relaxed_in": "r2SCAN", "place": "the interface", "sort": "as an interstitial", "height_over_the_boundary_A": -1.9, "neighbours": "2 Si at 1.56 to 1.65 Å", "counts_as_the_interface": true, "energy_eV": {"r2SCAN": 1.02}, "electron_barrier_shift_eV": {"r2SCAN": -0.49}}, {"relaxed_in": "r2SCAN", "place": "the interface", "sort": "as an interstitial", "height_over_the_boundary_A": -0.1, "neighbours": "2 Si at 1.56 to 1.63 Å", "counts_as_the_interface": true, "energy_eV": {"r2SCAN": 0.94}, "electron_barrier_shift_eV": {"r2SCAN": -0.35}}, {"relaxed_in": "r2SCAN", "place": "the interface", "sort": "as an interstitial", "height_over_the_boundary_A": 0.5, "neighbours": "1 Ni at 1.51 Å", "counts_as_the_interface": true, "energy_eV": {"r2SCAN": 0.0, "HSE06": 0.0}, "electron_barrier_shift_eV": {"r2SCAN": -0.09, "HSE06": -0.11}}, {"relaxed_in": "r2SCAN", "place": "the interior of NiSi₂", "sort": "as an interstitial", "height_over_the_boundary_A": 6.4, "neighbours": "1 Ni at 1.62 Å and 2 Si at 1.64 to 1.68 Å", "counts_as_the_interface": false, "energy_eV": {"r2SCAN": 1.45, "HSE06": 1.51}}, {"relaxed_in": "r2SCAN", "place": "the interior of NiSi₂", "sort": "as an interstitial", "height_over_the_boundary_A": 6.7, "neighbours": "1 Ni at 1.63 Å and 2 Si at 1.66 to 1.67 Å", "counts_as_the_interface": false, "energy_eV": {"r2SCAN": 1.46}}, {"relaxed_in": "r2SCAN", "place": "the interior of NiSi₂", "sort": "in place of Si", "height_over_the_boundary_A": 6.9, "neighbours": "1 Ni at 1.57 Å and 1 Si at 1.69 Å", "replaces_atom": 92, "moved_off_that_site_A": 1.1, "counts_as_the_interface": false, "energy_eV": {"r2SCAN": 0.62}}, {"relaxed_in": "r2SCAN", "place": "the interior of NiSi₂", "sort": "in place of Si", "height_over_the_boundary_A": 7.9, "neighbours": "1 Ni at 1.58 Å and 1 Si at 1.68 Å", "replaces_atom": 92, "moved_off_that_site_A": 1.1, "counts_as_the_interface": false, "energy_eV": {"r2SCAN": 0.66}}], "change_in_an_electrons_potential_energy": {"about": "In r²SCAN, with the dopant on that lowest site: the median over the other atoms in slices of 4 Å, against the deep atoms of Si.", "height_over_the_boundary_A": [-30, -27, -22, -17, -14, -10, -6, -2, 2, 6, 10, 14], "eV": [0.0, 0.0, 0.0, 0.0, 0.0, 0.0, 0.0, 0.0, -0.04, 0.06, 0.09, 0.09]}, "structures": {"about": "Cartesian positions in Å, both relaxed in r²SCAN. The doped one has the lowest site at the interface, and began with the dopant in a hole of the clean one. Atoms count from 1.", "cell": [[7.6993, 0.0, 0.0], [-3.8496, 6.6678, 0.0], [0.0, 0.0, 59.6805]], "boundary_z": 38.21, "held_atoms": [1, 2, 8, 9, 15, 16, 22, 23, 29, 30, 31, 32, 117, 119, 120, 125, 127, 128, 133, 135, 136, 141, 143, 144], "clean": ["Si -1.917 3.330 7.995", "Si 0.008 4.442 8.755", "Si 0.009 4.441 11.109", "Si 1.934 5.553 11.896", "Si 1.935 5.552 14.252", "Si -3.840 6.664 15.038", "Si -3.839 6.663 17.395", "Si -3.842 6.665 7.995", "Si 1.932 1.108 8.755", "Si 1.934 1.107 11.109", "Si 3.859 2.219 11.896", "Si 3.860 2.219 14.252", "Si -1.915 3.330 15.038", "Si -1.914 3.330 17.395", "Si 1.932 3.331 7.995", "Si 3.857 4.442 8.754", "Si 3.859 4.441 11.109", "Si -1.916 5.553 11.896", "Si -1.915 5.552 14.252", "Si 0.010 6.664 15.038", "Si 0.011 6.664 17.395", "Si 0.008 6.664 7.995", "Si 5.782 1.108 8.755", "Si 5.784 1.107 11.109", "Si 0.009 2.219 11.896", "Si 0.010 2.218 14.252", "Si 1.935 3.330 15.038", "Si 1.936 3.330 17.395", "H -1.917 3.330 6.500", "H -3.842 6.665 6.500", "H 1.932 3.330 6.500", "H 0.008 6.664 6.500", "Si 1.935 1.107 18.181", "Si 1.936 1.107 20.538", "Si 3.861 2.218 21.324", "Si 3.862 2.218 23.681", "Si -1.913 3.329 24.467", "Si -1.912 3.329 26.825", "Si 0.013 4.441 27.611", "Si 0.014 4.440 29.968", "Si 1.938 5.552 30.753", "Si 0.011 4.441 18.181", "Si 0.012 4.441 20.538", "Si 1.936 5.552 21.324", "Si 1.937 5.552 23.681", "Si -3.837 6.663 24.467", "Si -3.837 6.663 26.825", "Si 1.937 1.107 27.610", "Si 1.939 1.106 29.968", "Si 3.863 2.218 30.753", "Si 5.785 1.107 18.181", "Si 5.786 1.107 20.538", "Si 0.011 2.218 21.324", "Si 0.012 2.218 23.681", "Si 1.937 3.329 24.467", "Si 1.938 3.329 26.825", "Si 3.862 4.441 27.610", "Si 3.863 4.440 29.968", "Si -1.912 5.552 30.753", "Si 3.860 4.441 18.181", "Si 3.861 4.441 20.538", "Si -1.914 5.552 21.324", "Si -1.912 5.552 23.681", "Si 0.012 6.663 24.467", "Si 0.013 6.663 26.825", "Si 5.787 1.107 27.610", "Si 5.788 1.106 29.968", "Si 0.013 2.218 30.753", "Si 1.939 5.551 33.111", "Si -3.836 6.663 33.896", "Si -3.832 6.661 36.256", "Si 1.942 1.105 37.035", "Si 1.973 1.087 39.379", "Si 3.864 2.217 33.111", "Si -1.912 3.329 33.896", "Si -1.907 3.327 36.256", "Si 0.017 4.439 37.035", "Si 0.048 4.421 39.379", "Si -1.911 5.551 33.111", "Si 0.013 6.663 33.896", "Si 0.018 6.661 36.256", "Si 5.791 1.105 37.035", "Si 5.822 1.087 39.379", "Si 0.014 2.218 33.111", "Si 1.938 3.329 33.896", "Si 1.943 3.327 36.256", "Si 3.866 4.439 37.035", "Ni -1.877 5.532 40.201", "Si -1.860 5.523 42.435", "Si 1.974 3.309 40.756", "Ni -3.786 6.634 43.185", "Si -3.802 6.644 45.497", "Si 0.060 4.414 43.909", "Ni 0.047 2.198 40.202", "Si 0.064 2.189 42.435", "Si 0.049 6.643 40.756", "Ni -1.861 3.300 43.185", "Si -1.877 3.310 45.497", "Si 1.985 1.080 43.909", "Ni 1.972 5.532 40.202", "Si 1.989 5.523 42.435", "Si -1.876 3.309 40.756", "Ni 0.064 6.634 43.185", "Si 0.048 6.644 45.497", "Si 3.910 4.414 43.909", "Ni 3.897 2.198 40.201", "Si 3.914 2.189 42.435", "Si -3.801 6.642 40.756", "Ni 1.989 3.301 43.185", "Si 1.973 3.310 45.497", "Si 5.835 1.080 43.909", "Si 3.898 4.421 39.379", "Ni 5.818 1.090 46.246", "Si 5.796 1.103 48.575", "Si -1.885 5.537 47.013", "Ni 3.867 2.217 49.332", "Si 3.862 2.220 51.662", "Si -3.835 6.663 50.129", "Ni 1.937 3.331 52.422", "Si 5.787 1.108 53.181", "Ni 3.893 4.424 46.246", "Si 3.871 4.437 48.575", "Si 0.040 2.203 47.013", "Ni 1.942 5.551 49.332", "Si 1.937 5.554 51.662", "Si -1.910 3.330 50.129", "Ni 0.012 6.665 52.422", "Si 3.862 4.442 53.181", "Ni 1.968 1.090 46.246", "Si 1.947 1.103 48.575", "Si 1.964 5.537 47.013", "Ni 0.017 2.217 49.332", "Si 0.013 2.220 51.662", "Si 0.015 6.663 50.129", "Ni -1.912 3.331 52.422", "Si 1.937 1.108 53.181", "Ni 0.044 4.424 46.246", "Si 0.022 4.437 48.575", "Si 3.889 2.203 47.013", "Ni -1.908 5.551 49.332", "Si -1.912 5.554 51.662", "Si 1.940 3.330 50.129", "Ni -3.837 6.665 52.422", "Si 0.012 4.442 53.181"], "doped": ["Si -1.917 3.330 7.995", "Si 0.008 4.442 8.755", "Si 0.012 4.441 11.109", "Si 1.937 5.553 11.895", "Si 1.940 5.553 14.251", "Si -3.835 6.664 15.036", "Si -3.832 6.664 17.392", "Si -3.842 6.665 7.995", "Si 1.932 1.108 8.755", "Si 1.937 1.108 11.109", "Si 3.861 2.219 11.895", "Si 3.865 2.219 14.251", "Si -1.910 3.331 15.036", "Si -1.907 3.331 17.392", "Si 1.932 3.331 7.995", "Si 3.857 4.442 8.754", "Si 3.861 4.441 11.108", "Si -1.913 5.553 11.895", "Si -1.910 5.553 14.251", "Si 0.015 6.664 15.036", "Si 0.018 6.664 17.393", "Si 0.008 6.664 7.995", "Si 5.782 1.108 8.755", "Si 5.786 1.108 11.109", "Si 0.012 2.219 11.895", "Si 0.015 2.219 14.251", "Si 1.940 3.331 15.036", "Si 1.943 3.331 17.392", "H -1.917 3.330 6.500", "H -3.842 6.665 6.500", "H 1.932 3.330 6.500", "H 0.008 6.664 6.500", "Si 1.943 1.108 18.178", "Si 1.946 1.108 20.535", "Si 3.871 2.220 21.319", "Si 3.874 2.219 23.676", "Si -1.901 3.331 24.462", "Si -1.898 3.330 26.819", "Si 0.027 4.443 27.602", "Si 0.031 4.443 29.957", "Si 1.955 5.552 30.747", "Si 0.018 4.442 18.178", "Si 0.021 4.442 20.535", "Si 1.946 5.553 21.320", "Si 1.949 5.553 23.677", "Si -3.825 6.664 24.463", "Si -3.822 6.664 26.820", "Si 1.953 1.108 27.604", "Si 1.957 1.107 29.961", "Si 3.881 2.218 30.750", "Si 5.793 1.108 18.178", "Si 5.796 1.108 20.535", "Si 0.021 2.219 21.320", "Si 0.024 2.219 23.677", "Si 1.949 3.331 24.462", "Si 1.952 3.330 26.819", "Si 3.877 4.442 27.606", "Si 3.881 4.440 29.964", "Si -1.893 5.552 30.747", "Si 3.868 4.442 18.178", "Si 3.871 4.442 20.534", "Si -1.904 5.553 21.320", "Si -1.901 5.553 23.677", "Si 0.024 6.665 24.461", "Si 0.027 6.665 26.817", "Si 5.801 1.108 27.604", "Si 5.805 1.107 29.961", "Si 0.031 2.222 30.739", "Si 1.959 5.550 33.105", "Si -3.813 6.670 33.873", "Si -3.809 6.694 36.225", "Si 1.966 1.106 37.035", "Si 1.950 1.031 39.386", "Si 3.885 2.215 33.109", "Si -1.888 3.327 33.890", "Si -1.886 3.333 36.250", "Si 0.039 4.434 37.043", "Si 0.062 4.382 39.390", "Si -1.887 5.550 33.105", "Si 0.036 6.661 33.898", "Si 0.041 6.657 36.260", "Si 5.815 1.106 37.035", "Si 5.869 1.032 39.385", "Si 0.036 2.223 33.094", "Si 1.959 3.327 33.890", "Si 1.966 3.333 36.251", "Si 3.889 4.479 36.989", "Ni -1.881 5.481 40.194", "Si -1.864 5.503 42.439", "Si 1.974 3.282 40.811", "Ni -3.782 6.619 43.197", "Si -3.805 6.638 45.512", "Si 0.064 4.406 43.910", "Ni 0.061 2.175 40.227", "Si 0.067 2.175 42.464", "Si 0.061 6.596 40.741", "Ni -1.864 3.283 43.192", "Si -1.884 3.303 45.506", "Si 1.991 1.062 43.919", "Ni 2.001 5.482 40.196", "Si 1.999 5.503 42.440", "Si -1.851 3.281 40.807", "Ni 0.067 6.630 43.150", "Si 0.045 6.642 45.486", "Si 3.914 4.402 43.927", "Ni 3.907 2.177 40.135", "Si 3.915 2.184 42.411", "Si -3.788 6.619 40.798", "Ni 1.997 3.284 43.195", "Si 1.974 3.303 45.508", "Si 5.838 1.062 43.919", "Si 3.909 4.426 39.339", "Ni 5.811 1.083 46.248", "Si 5.789 1.101 48.577", "Si -1.887 5.533 47.016", "Ni 3.863 2.215 49.335", "Si 3.862 2.220 51.662", "Si -3.839 6.663 50.129", "Ni 1.937 3.331 52.422", "Si 5.787 1.108 53.181", "Ni 3.890 4.420 46.256", "Si 3.865 4.437 48.582", "Si 0.036 2.201 47.010", "Ni 1.935 5.549 49.334", "Si 1.937 5.554 51.662", "Si -1.913 3.328 50.132", "Ni 0.012 6.665 52.422", "Si 3.862 4.442 53.181", "Ni 1.967 1.084 46.249", "Si 1.942 1.102 48.578", "Si 1.960 5.533 47.016", "Ni 0.012 2.217 49.328", "Si 0.013 2.220 51.662", "Si 0.011 6.662 50.133", "Ni -1.912 3.331 52.422", "Si 1.937 1.108 53.181", "Ni 0.040 4.424 46.236", "Si 0.016 4.438 48.571", "Si 3.886 2.198 47.018", "Ni -1.911 5.549 49.334", "Si -1.912 5.554 51.662", "Si 1.935 3.328 50.131", "Ni -3.837 6.665 52.422", "Si 0.012 4.442 53.181", "H 3.905 2.676 38.709"]}, "notes_on_the_results": {"warnings": ["On some of the other sites r²SCAN's Fermi level reaches a band edge, which limits their shifts.", "Inside NiSi₂, r²SCAN puts H 0.84 eV lower in place of Si, so the main value from there isn't counted from its lowest site."]}, "run_times": ["r²SCAN relaxation in our DFT code, 39 runs (144 to 145 atoms): 122 to 1,264 s each on 16 vCPUs (AMD EPYC, Intel Xeon).", "search of the dopant's sites with the learned potential PET-MAD (144 atoms): 603 s on 16 vCPUs (AMD EPYC).", "r²SCAN single point in our DFT code, 23 runs (2 to 145 atoms): 3 to 399 s each on 16 vCPUs (AMD EPYC, Intel Xeon).", "HSE06 single point in our DFT code, 8 runs (144 to 145 atoms): 213 to 441 s each on 32 vCPUs (AMD EPYC).", "r²SCAN relaxation in our DFT code, 4 runs (576 to 577 atoms): 710 to 1,205 s each on 60 vCPUs (AMD EPYC, Intel Xeon).", "r²SCAN single point in our DFT code, 4 runs (576 to 577 atoms): 704 to 1,624 s each on 60 vCPUs (Intel Xeon).", "r²SCAN band edges of a bulk crystal in our DFT code, 2 runs (2 atoms): 5 s each on 16 vCPUs (AMD EPYC).", "HSE06 band edges of a bulk crystal in our DFT code (2 atoms): 7 s on 16 vCPUs (AMD EPYC)."]}